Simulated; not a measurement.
{"series": "Si(CH3)(N(C(CH3)(NCH(CH3)2))(CH(CH3)2))*, on the clean faces of conductors", "what_changes": "the face", "about": "These values are gathered from the members' own records, and the series may have further members that aren't given here. A pair of members is compared in the methods that have both. The methods disagree on it if two put it in opposite orders, each by more than any stated margin, and it's otherwise too close to tell if one is within that margin. Signs are counted likewise. A percentage is null where the mean size is within the margin. Agreement between methods doesn't show that they're right.", "quantities": [{"quantity": "the energy of 9 CH4(g) + SiH4(g) + 2 NH3(g) → Si(CH3)(N(C(CH3)(NCH(CH3)2))(CH(CH3)2))* + 13 H2(g), in eV", "methods_and_checks": ["Plane-wave PAW DFT. rev-vdW-DF2 made the structures and vibrations, from starts that learned potentials proposed, and r²SCAN+rVV10, optB88-vdW and RPBE are single points on those structures. optB88-vdW is close kin to rev-vdW-DF2, so their agreement shows little, and RPBE has no dispersion, so it binds large fragments too weakly. A star marks what is adsorbed. Each fragment is alone in its cell on a clean face, where a film that grows is crowded and rough. Energies are electronic, with no zero-point energy unless they say so. Against 9 binding energies of H, O and small molecules on Ru, Rh and Ir, derived from measurements, the mean absolute error was 0.33 eV (29% of the mean size) in rev-vdW-DF2, 0.49 (43%) in r²SCAN+rVV10, 0.33 (29%) in optB88-vdW and 0.29 (25%) in RPBE. In rev-vdW-DF2, all of them were too strong. RPBE's error is mostly that of NH₃ and two alkanes, which it binds too weakly or not at all. In rev-vdW-DF2, 7 differences between them of over 0.2 eV (0.61 on average) were 25% off, and 100% had the right sign. So rev-vdW-DF2 missed our pass mark (0.2 eV and 25%, with differences under 50% off and 85% right in sign). Trends between faces are barely tested. No measured case had a halogen, a precursor or a large ligand, or was on Mo or a compound."], "members": [{"member": "Co(0001)", "rev-vdW-DF2": 4.64, "r²SCAN+rVV10": 5.54, "optB88-vdW": 4.52, "RPBE": 9.05}, {"member": "Cu(111)", "rev-vdW-DF2": 5.8, "r²SCAN+rVV10": 6.39, "optB88-vdW": 5.6, "RPBE": 9.74}], "agreement": {"margin": 0.05, "all methods but RPBE": {"on_each_member's_sign": {"agree": 2, "disagree": 0}, "on_each_pair's_order": {"agree": 1, "disagree": 0}}, "all methods": {"on_each_member's_sign": {"agree": 2, "disagree": 0}, "on_each_pair's_order": {"agree": 1, "disagree": 0}}, "r²SCAN+rVV10 against rev-vdW-DF2": {"on_each_member's_sign": {"agree": 2, "disagree": 0}, "on_each_pair's_order": {"agree": 1, "disagree": 0}, "mean_difference": 0.745, "mean_absolute_difference_as_percent_of_the_mean_size": 14.3, "mean_absolute_difference_in_changes_between_members_as_percent_of_their_mean_size": 26.7}, "optB88-vdW against rev-vdW-DF2": {"on_each_member's_sign": {"agree": 2, "disagree": 0}, "on_each_pair's_order": {"agree": 1, "disagree": 0}, "mean_difference": -0.16, "mean_absolute_difference_as_percent_of_the_mean_size": 3.1, "mean_absolute_difference_in_changes_between_members_as_percent_of_their_mean_size": 6.9}, "RPBE against rev-vdW-DF2": {"on_each_member's_sign": {"agree": 2, "disagree": 0}, "on_each_pair's_order": {"agree": 1, "disagree": 0}, "mean_difference": 4.18, "mean_absolute_difference_as_percent_of_the_mean_size": 80.0, "mean_absolute_difference_in_changes_between_members_as_percent_of_their_mean_size": 40.5}}}]}